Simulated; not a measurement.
{"material": "amorphous Al₀.₆Er₀.₄O₁.₅ on Si", "family": "amorphous insulators on silicon, germanium and other cubic channels", "design": {"channel": "Si", "host": "Al", "guest": "Er", "share": 0.4, "nitrogen": 0}, "what": "one periodic stack of amorphous Al₀.₆Er₀.₄O₁.₅ and Si(001), with two interfaces", "formula": "Al30Er20O91Si88", "method": "A stack is periodic, with two abrupt interfaces on Si(001), and has no native oxide, interlayer, hydrogen or fixed charge. The insulator has just enough extra anions to take the electrons of the faces' cut bonds. The insulator was melted and quenched between the faces by the learned potential PET-MAD, with every mass set to 25 u, under restraints that keep the channel whole, its back bonds free of anions, the anions apart and the film unpolarised. Then r²SCAN relaxed it for up to about eight steps at one k-point, with the channel's inner planes held, and lined up the two sides by the potentials at their atoms. The insulator's edges are medians over 6 cells of the glass alone, which PET-MAD quenched and r²SCAN relaxed. They are from PBE0 with 1/ε∞ of exact exchange, in one snapshot of PET-MAD's zero-point and 300 K vibrations. The channel's edges are HSE06's at r²SCAN's lattice, with the valence edge raised as spin–orbit coupling raises r²SCAN's. The code is our DFT code, but for the channel's lattice and spin–orbit shift and the glass's ε∞, which are VASP's.", "check_against_measurements": {"summary": "This method failed its check, against internal photoemission from one group on 12 channels and photoemission from seven groups on silicon. Between channels, a change in the insulator's conduction edge over the channel's valence edge was 0.68 eV off (root mean square), where 0.5 was allowed and predicting no change gives 0.70. A change of insulator was 0.69 eV off for electrons, against 0.64, and 0.87 for holes, against 0.92. Without silica, both were about twice as far off as predicting no change. Against internal photoemission, the conduction edges of insulators other than silica lay 0.5 eV too low on silicon, on average, and 0.5 eV too high on germanium. Barriers for holes were 0.7 eV too high on average, and Al₂O₃'s and HfO₂'s on silicon 0.9 to 2.3 eV too high. Nine of the alloy channels weren't compared, SiGe among them. The channel's gap, which the barrier for electrons subtracts, is unchecked, as are the density, the permittivity and the bonds.", "properties": {}}, "known_limit": "Where our DFT code holds a lanthanide's 4f shell in the core, it uses pslibrary's PAW files with an added f projector. That projector was set by agreement with VASP, so a repeat in VASP isn't wholly independent.", "caveats": ["The potential feels no long-range field, and it sets where the ions near the interface end up, and so the interface's dipole. Melting eight pairs again in r²SCAN moved their mean barriers by up to 0.7 eV, and the standard errors leave that out.", "A stack has a gap if r²SCAN gives it over 0.3 eV at its one k-point. The others are averaged in, and the mean is unsound if they are the majority.", "The learned potential treated Er as Y. DFT has Er with its 4f shell in the core, so the edges leave out any 4f levels.", "By our own rule, a cell is partly crystallised if its cations' strongest Bragg peak is over half a perfect crystal's. Glassy ones have 0.15 to 0.4 of it, and some lie between.", "The hybrid's gaps of these glasses can miss those of real films by about 2 eV either way. Silica's is 9.9 eV against a measured 8.9 (Afanas'ev and Stesmans, 2000)."], "why_null": "On silicon, melts by this potential put the conduction edges of Al₂O₃, AlN and ZrO₂ 0.9 to 1.7 eV below those from internal photoemission, so such melts' barriers are left null where the cations are mostly Al or mostly Zr.", "against_photoemission": "This very pair wasn't compared. In the check's Al₂O₃ on Si, the insulator's conduction edge over the channel's valence edge is 1.37 eV below the median of 4 series of measurements (whose values span 0.6 eV), and the barrier for holes is 1.87 eV above the median of 6 series of measurements (whose values span 1.0 eV). This design may miss by another amount.", "this_stack": {"electron_barrier_ev": null, "hole_barrier_ev": null, "r2scan_gap_at_one_k_point_ev": 1.159}, "mean_of_all_stacks": {"electron_barrier_ev": null, "hole_barrier_ev": null, "percent_with_a_gap": 90.0}, "partly_crystallised": false, "strongest_bragg_peak_of_the_cations": 0.185, "mean_atom_of_the_channel_faces": {"bonds_to_insulator_anions": 2.0, "bonds_to_insulator_cations": 0.0, "bonds_along_the_face": 0.0, "share_with_under_four_bonds": 0.0}, "largest_force_left_ev_angstrom": 0.131, "quench_ps": 13.8, "structure_from_learned_potential": {"lattice_angstrom": [[10.88, 0.0, 0.0], [0.0, 10.88, 0.0], [0.0, 0.0, 31.419]], "sites_fractional": [["Si", 0.983, 0.9783, 0.4244], ["Si", 0.2736, 0.2755, 0.4405], ["Si", 0.0137, 0.5227, 0.4292], ["Si", 0.2178, 0.7332, 0.4324], ["Si", 0.5276, 0.006, 0.4435], ["Si", 0.7197, 0.2337, 0.44], ["Si", 0.491, 0.4762, 0.4339], ["Si", 0.7738, 0.7775, 0.4298], ["Si", 0.1314, 0.3751, 0.3919], ["Si", 0.3741, 0.1169, 0.3989], ["Si", 0.1226, 0.8682, 0.3842], ["Si", 0.3753, 0.6251, 0.3942], ["Si", 0.6221, 0.3661, 0.3895], ["Si", 0.8668, 0.1317, 0.3922], ["Si", 0.624, 0.8805, 0.3908], ["Si", 0.8694, 0.625, 0.3877], ["Si", 0.0002, 0.2508, 0.3486], ["Si", 0.253, 0.0023, 0.3481], ["Si", 0.9958, 0.7453, 0.3435], ["Si", 0.2532, 0.5019, 0.3475], ["Si", 0.4935, 0.2408, 0.3484], ["Si", 0.7489, 0.004, 0.3467], ["Si", 0.4991, 0.7494, 0.3488], ["Si", 0.7455, 0.4954, 0.3466], ["Si", 0.125, 0.125, 0.303], ["Si", 0.375, 0.375, 0.303], ["Si", 0.125, 0.625, 0.303], ["Si", 0.375, 0.875, 0.303], ["Si", 0.625, 0.125, 0.303], ["Si", 0.875, 0.375, 0.303], ["Si", 0.625, 0.625, 0.303], ["Si", 0.875, 0.875, 0.303], ["Si", 0.0, 0.0, 0.2597], ["Si", 0.25, 0.25, 0.2597], ["Si", 0.0, 0.5, 0.2597], ["Si", 0.25, 0.75, 0.2597], ["Si", 0.5, 0.0, 0.2597], ["Si", 0.75, 0.25, 0.2597], ["Si", 0.5, 0.5, 0.2597], ["Si", 0.75, 0.75, 0.2597], ["Si", 0.125, 0.375, 0.2164], ["Si", 0.375, 0.125, 0.2164], ["Si", 0.125, 0.875, 0.2164], ["Si", 0.375, 0.625, 0.2164], ["Si", 0.625, 0.375, 0.2164], ["Si", 0.875, 0.125, 0.2164], ["Si", 0.625, 0.875, 0.2164], ["Si", 0.875, 0.625, 0.2164], ["Si", 0.0, 0.25, 0.1731], ["Si", 0.25, 0.0, 0.1731], ["Si", 0.0, 0.75, 0.1731], ["Si", 0.25, 0.5, 0.1731], ["Si", 0.5, 0.25, 0.1731], ["Si", 0.75, 0.0, 0.1731], ["Si", 0.5, 0.75, 0.1731], ["Si", 0.75, 0.5, 0.1731], ["Si", 0.125, 0.125, 0.1299], ["Si", 0.375, 0.375, 0.1299], ["Si", 0.125, 0.625, 0.1299], ["Si", 0.375, 0.875, 0.1299], ["Si", 0.625, 0.125, 0.1299], ["Si", 0.875, 0.375, 0.1299], ["Si", 0.625, 0.625, 0.1299], ["Si", 0.875, 0.875, 0.1299], ["Si", 0.0014, 0.9992, 0.0878], ["Si", 0.2518, 0.2498, 0.0881], ["Si", 0.9986, 0.5027, 0.0838], ["Si", 0.248, 0.7512, 0.0844], ["Si", 0.5003, 0.0006, 0.0865], ["Si", 0.7489, 0.2535, 0.0866], ["Si", 0.4939, 0.5076, 0.0854], ["Si", 0.753, 0.7452, 0.0858], ["Si", 0.133, 0.3759, 0.0445], ["Si", 0.3783, 0.1296, 0.0439], ["Si", 0.1194, 0.8756, 0.0416], ["Si", 0.3752, 0.6381, 0.0376], ["Si", 0.6195, 0.3773, 0.0443], ["Si", 0.884, 0.1323, 0.0467], ["Si", 0.6281, 0.8756, 0.0451], ["Si", 0.8729, 0.6248, 0.0365], ["Si", 0.0323, 0.2276, 0.0025], ["Si", 0.2386, 0.0184, 0.0032], ["Si", 0.964, 0.7874, 0.9948], ["Si", 0.2681, 0.484, 0.9992], ["Si", 0.4775, 0.2764, 0.9996], ["Si", 0.7656, 0.9979, 0.0078], ["Si", 0.5297, 0.747, 0.9948], ["Si", 0.7154, 0.5161, 0.9986], ["Al", 0.6257, 0.548, 0.7493], ["O", 0.1995, 0.1316, 0.7295], ["O", 0.5476, 0.5978, 0.888], ["O", 0.1155, 0.8551, 0.5544], ["Er", 0.0135, 0.2779, 0.6598], ["Al", 0.9843, 0.5098, 0.6011], ["O", 0.7245, 0.4591, 0.8661], ["O", 0.5393, 0.6742, 0.7284], ["Al", 0.8626, 0.599, 0.6767], ["O", 0.0059, 0.763, 0.9445], ["Al", 0.7082, 0.7716, 0.6116], ["O", 0.8851, 0.3022, 0.8855], ["Al", 0.4836, 0.7424, 0.8965], ["O", 0.5203, 0.4338, 0.7562], ["O", 0.3416, 0.3796, 0.5702], ["O", 0.053, 0.8953, 0.7495], ["O", 0.7834, 0.8518, 0.7136], ["O", 0.3246, 0.7436, 0.887], ["O", 0.1169, 0.4181, 0.5949], ["O", 0.6186, 0.1252, 0.4527], ["Al", 0.7775, 0.837, 0.5224], ["Er", 0.543, 0.3963, 0.9038], ["Al", 0.1355, 0.0243, 0.7706], ["Al", 0.773, 0.2951, 0.8408], ["O", 0.2276, 0.0122, 0.8146], ["O", 0.9516, 0.4748, 0.4738], ["O", 0.1347, 0.1214, 0.9898], ["O", 0.3643, 0.8061, 0.5555], ["O", 0.2524, 0.1123, 0.5759], ["O", 0.8201, 0.9886, 0.5284], ["O", 0.5652, 0.81, 0.8528], ["O", 0.4484, 0.1899, 0.7877], ["O", 0.5234, 0.4683, 0.651], ["O", 0.6259, 0.245, 0.8682], ["O", 0.8981, 0.113, 0.6895], ["Er", 0.7189, 0.4233, 0.6147], ["O", 0.2989, 0.9558, 0.9615], ["O", 0.019, 0.3592, 0.7295], ["Al", 0.2246, 0.0978, 0.8619], ["O", 0.8906, 0.4575, 0.5604], ["Er", 0.1291, 0.0678, 0.5215], ["O", 0.5694, 0.7871, 0.6423], ["O", 0.0984, 0.029, 0.8923], ["O", 0.812, 0.7047, 0.8695], ["O", 0.7833, 0.905, 0.8042], ["O", 0.3909, 0.3712, 0.455], ["Al", 0.2252, 0.6579, 0.852], ["O", 0.6202, 0.6284, 0.986], ["O", 0.0086, 0.2126, 0.5382], ["O", 0.6534, 0.086, 0.737], ["O", 0.9883, 0.2766, 0.9566], ["Er", 0.8955, 0.1003, 0.8956], ["O", 0.2037, 0.587, 0.5361], ["O", 0.2083, 0.4998, 0.8588], ["O", 0.8228, 0.1373, 0.8337], ["O", 0.2496, 0.7949, 0.4775], ["O", 0.9547, 0.5313, 0.9111], ["Er", 0.1308, 0.7008, 0.7517], ["O", 0.3855, 0.0997, 0.8796], ["O", 0.8831, 0.8756, 0.4421], ["O", 0.6619, 0.6323, 0.7981], ["O", 0.6594, 0.0547, 0.6408], ["Al", 0.2298, 0.7489, 0.5301], ["O", 0.0304, 0.147, 0.7811], ["O", 0.7475, 0.2964, 0.4867], ["O", 0.5082, 0.9366, 0.4886], ["Er", 0.5491, 0.0424, 0.9277], ["O", 0.0637, 0.0349, 0.4614], ["Er", 0.2981, 0.9383, 0.6084], ["Al", 0.487, 0.1838, 0.8439], ["Al", 0.1223, 0.2602, 0.757], ["O", 0.8519, 0.2341, 0.617], ["Al", 0.1504, 0.697, 0.6525], ["O", 0.7305, 0.4436, 0.9527], ["O", 0.4734, 0.9219, 0.7534], ["O", 0.4185, 0.343, 0.8516], ["Al", 0.7658, 0.1627, 0.6593], ["Er", 0.8145, 0.1758, 0.5439], ["O", 0.5722, 0.506, 0.4761], ["Er", 0.1745, 0.8612, 0.9169], ["Er", 0.9526, 0.902, 0.6784], ["O", 0.6484, 0.8092, 0.5581], ["O", 0.2098, 0.2493, 0.4868], ["O", 0.672, 0.2903, 0.6707], ["O", 0.8159, 0.3539, 0.79], ["Er", 0.8357, 0.0824, 0.7689], ["O", 0.1174, 0.624, 0.4431], ["O", 0.2107, 0.2302, 0.65], ["Er", 0.4427, 0.6402, 0.6664], ["Al", 0.5572, 0.12, 0.6026], ["Al", 0.6794, 0.9324, 0.8457], ["O", 0.0385, 0.6579, 0.6094], ["O", 0.9211, 0.4622, 0.6511], ["Er", 0.5191, 0.3657, 0.5271], ["Al", 0.2503, 0.5131, 0.5828], ["Al", 0.4109, 0.3218, 0.7593], ["O", 0.0865, 0.7301, 0.8671], ["O", 0.7591, 0.6265, 0.6342], ["Al", 0.8287, 0.436, 0.9092], ["O", 0.2518, 0.3458, 0.7793], ["O", 0.3839, 0.3908, 0.9864], ["Al", 0.3004, 0.2465, 0.6019], ["Al", 0.3069, 0.1446, 0.6868], ["O", 0.9741, 0.5911, 0.7768], ["O", 0.378, 0.0103, 0.6688], ["Er", 0.5878, 0.9268, 0.693], ["O", 0.5736, 0.0419, 0.8264], ["O", 0.1343, 0.8594, 0.6454], ["O", 0.2785, 0.622, 0.6221], ["O", 0.8641, 0.8985, 0.9867], ["Al", 0.5038, 0.8816, 0.5417], ["O", 0.9915, 0.6911, 0.6915], ["O", 0.4052, 0.2653, 0.7067], ["O", 0.8806, 0.7234, 0.5414], ["O", 0.7295, 0.7386, 0.478], ["O", 0.4832, 0.0014, 0.5779], ["Al", 0.6838, 0.6171, 0.8551], ["Al", 0.2673, 0.3666, 0.8362], ["O", 0.4485, 0.2227, 0.627], ["Er", 0.7749, 0.5461, 0.509], ["O", 0.1788, 0.256, 0.863], ["Al", 0.9807, 0.7871, 0.58], ["Al", 0.5136, 0.3177, 0.6687], ["O", 0.2486, 0.6735, 0.6989], ["Al", 0.9529, 0.685, 0.8946], ["O", 0.6934, 0.0754, 0.9728], ["O", 0.5139, 0.8132, 0.9469], ["O", 0.2793, 0.6909, 0.8002], ["Er", 0.0996, 0.3918, 0.9117], ["Er", 0.0774, 0.3871, 0.5205], ["Er", 0.8273, 0.7436, 0.7703], ["Al", 0.534, 0.0596, 0.773], ["O", 0.1995, 0.5107, 0.9551], ["O", 0.7228, 0.9848, 0.8957], ["O", 0.8617, 0.8493, 0.6161], ["O", 0.6255, 0.231, 0.5684], ["O", 0.5169, 0.2354, 0.9517], ["O", 0.638, 0.4884, 0.5567], ["Al", 0.9042, 0.4516, 0.759], ["O", 0.7845, 0.5432, 0.7256], ["Er", 0.4676, 0.7572, 0.7884]]}, "structure_after_r2scan": {"lattice_angstrom": [[10.88, 0.0, 0.0], [0.0, 10.88, 0.0], [0.0, 0.0, 31.419]], "sites_fractional": [["Si", 0.9851, 0.9782, 0.4247], ["Si", 0.2736, 0.2782, 0.4408], ["Si", 0.0144, 0.5244, 0.4292], ["Si", 0.2192, 0.7334, 0.4319], ["Si", 0.5281, 0.007, 0.4425], ["Si", 0.7204, 0.2336, 0.4395], ["Si", 0.4925, 0.4753, 0.4344], ["Si", 0.7763, 0.7779, 0.4297], ["Si", 0.1319, 0.3761, 0.3923], ["Si", 0.3727, 0.1173, 0.3997], ["Si", 0.1234, 0.8686, 0.3841], ["Si", 0.3769, 0.6252, 0.3949], ["Si", 0.6223, 0.3666, 0.3896], ["Si", 0.8685, 0.1317, 0.3929], ["Si", 0.6252, 0.8802, 0.3908], ["Si", 0.8696, 0.6244, 0.3876], ["Si", 0.0006, 0.2511, 0.3487], ["Si", 0.2532, 0.0025, 0.3478], ["Si", 0.9963, 0.7456, 0.3435], ["Si", 0.2538, 0.5026, 0.3476], ["Si", 0.4934, 0.2405, 0.3484], ["Si", 0.7499, 0.0047, 0.3468], ["Si", 0.4997, 0.7494, 0.3486], ["Si", 0.7454, 0.4952, 0.3463], ["Si", 0.125, 0.125, 0.303], ["Si", 0.375, 0.375, 0.303], ["Si", 0.125, 0.625, 0.303], ["Si", 0.375, 0.875, 0.303], ["Si", 0.625, 0.125, 0.303], ["Si", 0.875, 0.375, 0.303], ["Si", 0.625, 0.625, 0.303], ["Si", 0.875, 0.875, 0.303], ["Si", 0.0, 0.0, 0.2597], ["Si", 0.25, 0.25, 0.2597], ["Si", 0.0, 0.5, 0.2597], ["Si", 0.25, 0.75, 0.2597], ["Si", 0.5, 0.0, 0.2597], ["Si", 0.75, 0.25, 0.2597], ["Si", 0.5, 0.5, 0.2597], ["Si", 0.75, 0.75, 0.2597], ["Si", 0.125, 0.375, 0.2164], ["Si", 0.375, 0.125, 0.2164], ["Si", 0.125, 0.875, 0.2164], ["Si", 0.375, 0.625, 0.2164], ["Si", 0.625, 0.375, 0.2164], ["Si", 0.875, 0.125, 0.2164], ["Si", 0.625, 0.875, 0.2164], ["Si", 0.875, 0.625, 0.2164], ["Si", 0.0, 0.25, 0.1731], ["Si", 0.25, 0.0, 0.1731], ["Si", 0.0, 0.75, 0.1731], ["Si", 0.25, 0.5, 0.1731], ["Si", 0.5, 0.25, 0.1731], ["Si", 0.75, 0.0, 0.1731], ["Si", 0.5, 0.75, 0.1731], ["Si", 0.75, 0.5, 0.1731], ["Si", 0.125, 0.125, 0.1299], ["Si", 0.375, 0.375, 0.1299], ["Si", 0.125, 0.625, 0.1299], ["Si", 0.375, 0.875, 0.1299], ["Si", 0.625, 0.125, 0.1299], ["Si", 0.875, 0.375, 0.1299], ["Si", 0.625, 0.625, 0.1299], ["Si", 0.875, 0.875, 0.1299], ["Si", 0.0015, 0.9996, 0.0872], ["Si", 0.2526, 0.2486, 0.0869], ["Si", 0.0003, 0.5007, 0.0832], ["Si", 0.249, 0.7493, 0.0841], ["Si", 0.5006, 0.0002, 0.0865], ["Si", 0.7503, 0.2528, 0.086], ["Si", 0.4954, 0.5058, 0.0846], ["Si", 0.7544, 0.7426, 0.086], ["Si", 0.1311, 0.372, 0.0423], ["Si", 0.3817, 0.1285, 0.0422], ["Si", 0.1205, 0.8741, 0.0413], ["Si", 0.3752, 0.6355, 0.0363], ["Si", 0.6218, 0.3763, 0.0427], ["Si", 0.8842, 0.1321, 0.0449], ["Si", 0.6276, 0.8713, 0.0464], ["Si", 0.8751, 0.6247, 0.0355], ["Si", 0.0336, 0.2216, 0.9989], ["Si", 0.2412, 0.0143, 0.0027], ["Si", 0.9651, 0.7903, 0.9942], ["Si", 0.2688, 0.4793, 0.9979], ["Si", 0.4816, 0.2765, 0.997], ["Si", 0.7632, 0.9926, 0.0092], ["Si", 0.5317, 0.7468, 0.9945], ["Si", 0.7165, 0.5176, 0.9972], ["Al", 0.6317, 0.5508, 0.7482], ["O", 0.2043, 0.1383, 0.7274], ["O", 0.5448, 0.5996, 0.8866], ["O", 0.1153, 0.8609, 0.5531], ["Er", 0.015, 0.2798, 0.6594], ["Al", 0.9887, 0.5122, 0.5998], ["O", 0.7244, 0.4702, 0.864], ["O", 0.5387, 0.6726, 0.7276], ["Al", 0.8698, 0.6037, 0.6751], ["O", 0.0104, 0.7688, 0.9435], ["Al", 0.7128, 0.7727, 0.6109], ["O", 0.8886, 0.315, 0.8825], ["Al", 0.4852, 0.7455, 0.8962], ["O", 0.5299, 0.4342, 0.7565], ["O", 0.3484, 0.3837, 0.5692], ["O", 0.0604, 0.9005, 0.7467], ["O", 0.7918, 0.848, 0.7129], ["O", 0.3268, 0.7513, 0.8853], ["O", 0.1198, 0.4196, 0.5917], ["O", 0.6188, 0.126, 0.4519], ["Al", 0.7771, 0.8397, 0.5218], ["Er", 0.5498, 0.3992, 0.9008], ["Al", 0.1422, 0.0303, 0.7682], ["Al", 0.7778, 0.304, 0.8381], ["O", 0.2334, 0.0202, 0.8123], ["O", 0.951, 0.4782, 0.4743], ["O", 0.1361, 0.1148, 0.9884], ["O", 0.364, 0.812, 0.5561], ["O", 0.2524, 0.1169, 0.575], ["O", 0.8181, 0.9921, 0.5279], ["O", 0.5782, 0.8075, 0.8528], ["O", 0.4592, 0.1902, 0.786], ["O", 0.5296, 0.4755, 0.6502], ["O", 0.6319, 0.2538, 0.8639], ["O", 0.9033, 0.1141, 0.6879], ["Er", 0.7253, 0.426, 0.614], ["O", 0.299, 0.9533, 0.96], ["O", 0.0251, 0.3646, 0.7277], ["Al", 0.229, 0.1018, 0.8605], ["O", 0.8924, 0.4613, 0.5597], ["Er", 0.1266, 0.0745, 0.5213], ["O", 0.5771, 0.7883, 0.6431], ["O", 0.1025, 0.0304, 0.8897], ["O", 0.8165, 0.7109, 0.8684], ["O", 0.7933, 0.91, 0.8036], ["O", 0.3925, 0.3709, 0.456], ["Al", 0.2286, 0.6638, 0.8504], ["O", 0.6216, 0.6291, 0.9837], ["O", 0.0037, 0.2145, 0.5368], ["O", 0.6659, 0.0849, 0.737], ["O", 0.9939, 0.2609, 0.9506], ["Er", 0.9086, 0.1159, 0.8933], ["O", 0.2068, 0.5927, 0.5351], ["O", 0.2094, 0.5049, 0.8572], ["O", 0.8324, 0.1467, 0.8314], ["O", 0.2533, 0.7969, 0.4766], ["O", 0.9599, 0.5375, 0.9095], ["Er", 0.1385, 0.7102, 0.7499], ["O", 0.3896, 0.1032, 0.8782], ["O", 0.8852, 0.8755, 0.443], ["O", 0.6668, 0.6411, 0.7962], ["O", 0.6614, 0.0568, 0.6413], ["Al", 0.2308, 0.7543, 0.5294], ["O", 0.0357, 0.1514, 0.7786], ["O", 0.7482, 0.2934, 0.487], ["O", 0.5102, 0.939, 0.4883], ["Er", 0.5547, 0.046, 0.9269], ["O", 0.0672, 0.0333, 0.4619], ["Er", 0.2986, 0.9457, 0.607], ["Al", 0.4922, 0.1861, 0.8426], ["Al", 0.1285, 0.2655, 0.7555], ["O", 0.8557, 0.2375, 0.6163], ["Al", 0.1542, 0.7016, 0.6513], ["O", 0.7343, 0.4481, 0.9506], ["O", 0.4889, 0.9201, 0.7524], ["O", 0.4214, 0.3451, 0.8506], ["Al", 0.7696, 0.1653, 0.6586], ["Er", 0.8122, 0.1777, 0.5432], ["O", 0.5757, 0.5043, 0.4767], ["Er", 0.1761, 0.865, 0.9159], ["Er", 0.9595, 0.9041, 0.6777], ["O", 0.6489, 0.8116, 0.5581], ["O", 0.2056, 0.253, 0.4869], ["O", 0.6746, 0.2934, 0.6686], ["O", 0.8224, 0.3669, 0.7885], ["Er", 0.8454, 0.0821, 0.7687], ["O", 0.1168, 0.6266, 0.4434], ["O", 0.2108, 0.2368, 0.6486], ["Er", 0.4462, 0.645, 0.6654], ["Al", 0.558, 0.1231, 0.6034], ["Al", 0.6909, 0.9359, 0.8465], ["O", 0.043, 0.6602, 0.6075], ["O", 0.9266, 0.464, 0.65], ["Er", 0.5253, 0.3692, 0.5278], ["Al", 0.254, 0.5163, 0.581], ["Al", 0.4185, 0.3236, 0.759], ["O", 0.0902, 0.7364, 0.8657], ["O", 0.7665, 0.6274, 0.6323], ["Al", 0.8298, 0.4483, 0.9063], ["O", 0.2589, 0.3477, 0.7786], ["O", 0.3846, 0.3877, 0.9841], ["Al", 0.3011, 0.2519, 0.6006], ["Al", 0.3116, 0.1516, 0.6846], ["O", 0.982, 0.6013, 0.7738], ["O", 0.3767, 0.0145, 0.6666], ["Er", 0.6027, 0.9254, 0.6933], ["O", 0.5803, 0.0411, 0.8267], ["O", 0.1354, 0.8644, 0.643], ["O", 0.2815, 0.62, 0.6222], ["O", 0.8621, 0.8981, 0.9855], ["Al", 0.5045, 0.8855, 0.5416], ["O", 0.0017, 0.6944, 0.6888], ["O", 0.4089, 0.2722, 0.7057], ["O", 0.8794, 0.7264, 0.5419], ["O", 0.7308, 0.738, 0.4779], ["O", 0.4843, 0.0056, 0.5779], ["Al", 0.682, 0.6304, 0.8544], ["Al", 0.2704, 0.371, 0.8358], ["O", 0.4484, 0.2271, 0.6269], ["Er", 0.7769, 0.5499, 0.5094], ["O", 0.1803, 0.26, 0.862], ["Al", 0.9831, 0.7906, 0.5794], ["Al", 0.5168, 0.3249, 0.6676], ["O", 0.255, 0.6856, 0.6976], ["Al", 0.9577, 0.6918, 0.8938], ["O", 0.6758, 0.0651, 0.9769], ["O", 0.5168, 0.8151, 0.9465], ["O", 0.2846, 0.6972, 0.7984], ["Er", 0.0986, 0.395, 0.9097], ["Er", 0.0733, 0.3872, 0.5199], ["Er", 0.8324, 0.7461, 0.7707], ["Al", 0.5453, 0.059, 0.7728], ["O", 0.1989, 0.5037, 0.9535], ["O", 0.7337, 0.9997, 0.8954], ["O", 0.8656, 0.8517, 0.6166], ["O", 0.6274, 0.2342, 0.5691], ["O", 0.5241, 0.2397, 0.9483], ["O", 0.6437, 0.4901, 0.5568], ["Al", 0.9122, 0.4599, 0.757], ["O", 0.7909, 0.5502, 0.724], ["Er", 0.4749, 0.7574, 0.7871]]}, "definitions": "The barrier for holes is the channel's valence edge less the insulator's, and that for electrons is the insulator's conduction edge less the channel's. By our own rule, the glass's valence edge passes over one filled level for every 20 anions, which in oxides usually puts it 0.2 to 0.7 eV under the highest, and with nitrogen can put it further. Its conduction edge passes over up to as many empty levels that are spread over fewer than ten atoms.", "run_times": ["r²SCAN and HSE06 on the channel's crystal in our DFT code (8 atoms): 26 s on 16 vCPUs (Intel Xeon).", "melt, quench and vibrations of the glass with PET-MAD, 6 runs (110 atoms): 2,093 to 2,158 s each on 4 vCPUs (AMD EPYC).", "r²SCAN relaxation of the glass in our DFT code, 6 runs (110 atoms): 193 to 524 s each on 16 vCPUs (AMD EPYC, Intel Xeon).", "levels of the glass in our DFT code, once with HSE06 and twice with dielectric-dependent PBE0, 6 runs (110 atoms): 209 to 415 s each on 16 vCPUs (AMD EPYC, Intel Xeon).", "melt and quench of the insulator on the channel with PET-MAD, 10 runs (229 atoms): 560 to 1,399 s each on 16 vCPUs (AMD EPYC, Intel Xeon).", "r²SCAN relaxation of the stack in our DFT code, 10 runs (229 atoms): 101 to 388 s each on 16 vCPUs (AMD EPYC, Intel Xeon)."]}